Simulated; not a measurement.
{"formula": "LiTlAl2Br8", "space_group": "P-3", "property": "refractive index and optical absorption", "method": {"name": "r²SCAN with spin–orbit coupling, by independent particles, with the shift that would give HSE06's gap without the coupling, and without excitons, local fields or phonons", "program": "dft", "known_error": "In our tests it missed 15 measured gaps of compounds of Tl, Pb or Bi by 0.4 eV on average, mostly too low, and eight refractive indices were 4% too high."}, "notes": ["Each transition is smeared by 0.1 eV, which limits how well an onset is placed.", "In our tests on five halides of Tl or Pb, HSE06's gap with the coupling was 0.4 to 1.0 eV narrower than the measured one.", "The remaining notes are on the crystal's structure and ground state.", "Without spin–orbit coupling, the gap in r²SCAN+rVV10 of a halide of Tl or Pb is typically about 10% too narrow.", "With spin–orbit coupling a gap in r²SCAN+rVV10 is usually too narrow, so it needn't be nearer the real one than the gap without."], "values": {"refractive_index_at_long_wavelengths": 1.87, "electronic_permittivity": 3.51, "refractive_index_at_589_nm": 1.92, "refractive_index_at_589_nm_by_polarisation": {"across c": 1.92, "along c": 1.91}, "birefringence_at_long_wavelengths": 0.01, "birefringence_at_589_nm": 0.012, "abbe_number": 28, "onset_of_direct_absorption_at_1_per_μm_eV": 4.89, "onset_above_band_gap_eV": 0.08, "onset_of_direct_absorption_at_10_per_μm_eV": 4.9, "direct_absorption_at_589_nm_per_μm": 0, "efficiency_of_an_ideal_solar_cell_0.5_μm_thick_by_direct_absorption_percent": 0.0}, "structure": {"cell": {"a": 6.579, "c": 9.374}, "sites": [["Li", "1a", 0, 0, 0], ["Tl", "1b", 0, 0, 0.5], ["Al", "2d", "1/3", "2/3", 0.2496], ["Br", "2d", "1/3", "2/3", 0.4952], ["Br", "6g", 0.0007, 0.3291, 0.1752]], "relaxed_in": "r²SCAN+rVV10", "starting_structure": "a calculated one from the Alexandria database"}, "ground_state": {"method": "r²SCAN+rVV10", "program": "dft", "energy_above_hull_meV_per_atom": 5, "magnetic_order": "none"}, "notes_on_the_results": {"notes": ["Every transition is moved up by 0.63 eV, which without the coupling would make the least direct gap 5.60 eV, as in HSE06. The coupling narrows r²SCAN's least direct gap by 0.71 eV, to 4.25 eV, which the shift makes 4.89 eV. It narrows r²SCAN's band gap by 0.71 eV, and the same change turns the 5.52 eV in HSE06 into 4.81 eV.", "Up to 12 eV, the mean ε₂, smoothed by 0.1 eV, has peaks of 1.8 at 5.4 eV, 5.3 at 9.0 eV and 4.6 at 10.6 eV.", "Without the coupling, by the same functional and shift, absorption would reach 1 per μm at 5.60 eV, which is 0.08 eV above its band gap of 5.52 eV; the index at 589 nm would be 1.91; the Abbe number would be 30.6; a film's efficiency would be 0.0%."]}, "run_times": {"this_property": ["r²SCAN single point, 2 runs (12 atoms): 9 s (24 k-points) and 18 s (150 k-points) on 4 vCPUs (Intel Xeon).", "r²SCAN single point with band energies, 2 runs (12 atoms, 24 k-points): 20 s (bands at 39 k-points) and 20 s (bands at 33 k-points) on 4 vCPUs (Intel Xeon).", "HSE06 single point with band energies (12 atoms, 18 k-points, bands at 5 k-points): 16 s on 16 vCPUs (Intel Xeon).", "r²SCAN+SOC single point with band energies (12 atoms, 24 k-points, with a search for the band edges over many further k-points): 13 s on 16 vCPUs (Intel Xeon).", "r²SCAN+SOC single point with independent-particle optics (12 atoms, 48 k-points, 1,296-point k-mesh for the optics, 204 bands): 2.7 min on 16 vCPUs (AMD EPYC).", "r²SCAN single point with independent-particle optics (12 atoms, 48 k-points, 1,296-point k-mesh for the optics, 102 bands): 43 s on 16 vCPUs (Intel Xeon).", "r²SCAN single point with independent-particle optics (12 atoms, 48 k-points, 102 bands, k·p interpolation between the k-points): 37 s on 4 vCPUs (Intel Xeon).", "Together these used 70 vCPU-minutes."]}}